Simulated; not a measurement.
{"formula": "Sr2ScAlO5", "space_group": "Ima2", "property": "lattice thermal conductivity", "of": {"temperature_K": 600}, "method": {"name": "the phonons' Boltzmann equation with three-phonon, four-phonon and isotope scattering, and wave-like tunnelling between branches, on forces from r²SCAN", "program": "The DFT code, phono3py 4.13 and FourPhonon 1.3, with our own scripts for the force constants", "known_error": "In our test of r²SCAN near 300 K on 7 crystals with such strongly damped phonons, it was typically a factor of 1.4 from the measured value, and mostly too low."}, "notes": ["The crystal is taken as perfectly ordered, and any mixing of its elements on one kind of site, as in a solid solution, would usually lower the conductivity, and greatly if their masses differ widely.", "The conductivity is a mean over directions, for the perfect lattice as it is at 0 K, whether or not that survives to this temperature.", "The force constants were fitted to the forces in 78 randomly displaced supercells, with Born charges found by perturbation theory with r²SCAN.", "The strongest bonds set the cubic forces' share, which says little of a loosely held atom.", "The carriers' medians are weighted by the heat that each mode carries, and that of the free path needn't be the product of the other two. These medians follow whichever modes still carry the heat, so more scattering can raise them.", "Branches are counted from the lowest at each wavevector.", "The phonons' mesh has 378 wavevectors, and a listed mode's share of the heat is that of all its equivalent wavevectors together. The modes nearest Γ also stand for the longer waves that the mesh misses, so their shares, and those of the lowest frequencies, depend on the mesh. The four-phonon rates are sampled at random, so the lifetime and share of a mode that is scattered mostly that way can be far off.", "Tunnelling between branches is in the conductivity, and is left out of the shares of the heat and of the medians.", "An element's sites are numbered in the order in which the structure lists them.", "Wavevectors q are in the reciprocal axes of the conventional cell. After ≡ comes the shortest equivalent one.", "The remaining notes are on the crystal's structure and ground state.", "The gap in r²SCAN is typically 20 to 30% too narrow, by our tests."], "caution": "Some of these results are doubtful; see the notes after them.", "structure": {"cell": {"a": 14.793, "b": 5.899, "c": 5.667}, "sites": [["Sr", "8c", 0.1147, 0.0177, 0], ["Sc", "4a", 0, 0, 0.4964], ["Al", "4b", 0.25, 0.5741, 0.0169], ["O", "4b", 0.25, 0.6981, 0.3066], ["O", "8c", 0.0132, 0.7478, 0.248], ["O", "8c", 0.1475, 0.0692, 0.4848]], "relaxed_in": "r²SCAN", "starting_structure": "a guess, made by putting other elements into another crystal's structure, and relaxing or resizing it with learned potentials"}, "values": {"conductivity_W_per_m_K": 1.9, "conductivity_by_axis_W_per_m_K": {"a": 1.6, "b": 1.8, "c": 2.2}, "isotopically_pure_conductivity_W_per_m_K": 1.9, "conductivity_in_100_nm_grains_W_per_m_K": 1.7, "conductivity_by_axis_within_one_100_nm_grain_W_per_m_K": {"a": 1.5, "b": 1.6, "c": 2.1}, "frequency_below_which_heat_is_carried_in_100_nm_grains_cm-1": {"50%": 118, "90%": 527}, "percent_of_heat_by_the_lowest_three_branches_in_100_nm_grains": 44, "lattice_thermal_diffusivity_mm2_per_s": 0.66, "isochoric_heat_capacity_MJ_per_m3_K": 2.8, "heat_carriers": {"median_free_path_nm": 1.5, "median_speed_km_per_s": 2.9, "median_lifetime_ps": 0.77, "percent_of_heat_capacity_that_carries_half_the_heat": 1.8}, "frequency_below_which_heat_is_carried_cm-1": {"50%": 93, "90%": 492}, "percent_of_heat_by_frequency_cm-1": {"0 to 100": 52, "100 to 200": 11, "200 to 300": 11, "300 to 400": 11, "400 to 500": 6, "500 to 600": 3, "600 to 700": 3, "over 700": 4}, "percent_of_heat_by_branch": {"1": 16, "2": 23, "3": 10, "4": 1, "5": 1, "6": 1, "7 to 54": 47}, "modes_that_carry_the_most_heat": [{"branch": 3, "at": "q = (0, 0, 1/9)", "equivalent_wavevectors": 2, "frequency_cm-1": 48, "speed_km_per_s": 6.8, "lifetime_ps": 5.2, "percent_of_heat": 3.2}, {"branch": 2, "at": "q = (1/3, 0, 0)", "equivalent_wavevectors": 2, "frequency_cm-1": 29, "speed_km_per_s": 3.7, "lifetime_ps": 14, "percent_of_heat": 3.1}, {"branch": 2, "at": "q = (0, 0, 1/9)", "equivalent_wavevectors": 2, "frequency_cm-1": 27, "speed_km_per_s": 4.0, "lifetime_ps": 14, "percent_of_heat": 3.0}, {"branch": 1, "at": "q = (0, 1/7, 0)", "equivalent_wavevectors": 2, "frequency_cm-1": 31, "speed_km_per_s": 3.7, "lifetime_ps": 11, "percent_of_heat": 2.6}, {"branch": 2, "at": "q = (1/3, 1/7, 0)", "equivalent_wavevectors": 4, "frequency_cm-1": 42, "speed_km_per_s": 3.4, "lifetime_ps": 7.7, "percent_of_heat": 2.5}, {"branch": 3, "at": "q = (1/3, 0, 0)", "equivalent_wavevectors": 2, "frequency_cm-1": 48, "speed_km_per_s": 5.8, "lifetime_ps": 4.1, "percent_of_heat": 2.2}, {"branch": 1, "at": "q = (1/3, 1/7, 1/9)", "equivalent_wavevectors": 8, "frequency_cm-1": 47, "speed_km_per_s": 3.1, "lifetime_ps": 4.6, "percent_of_heat": 2.2}, {"branch": 2, "at": "q = (0, 1/7, 0)", "equivalent_wavevectors": 2, "frequency_cm-1": 32, "speed_km_per_s": 3.7, "lifetime_ps": 8.8, "percent_of_heat": 2.1}], "heat_capacity_weighted_anharmonic_linewidth_percent_of_frequency": 7.4, "cubic_forces_at_classical_thermal_displacements_percent_of_harmonic": 21, "four_phonon_percent_of_heat_carrying_phonons_scattering": 21, "tunnelling_percent_of_conductivity": 44}, "ground_state": {"method": "r²SCAN", "program": "dft", "energy_above_hull_meV_per_atom": 0, "magnetic_order": "none"}, "notes_on_the_results": {"notes": ["The conductivity would be 18% higher without four-phonon scattering, and unchanged in the relaxation-time approximation.", "Our own correction for the longest sound waves, which phono3py's mesh samples poorly, gives 8% of the conductivity.", "The grains' walls are taken to scatter every phonon. The conductivity in grains includes 0.81 W/(m K) of tunnelling, which was calculated again with the walls' scattering added to the modes' widths. The values by axis within one grain include tunnelling.", "Tunnelling isn't calculated again for the mean values without four-phonon scattering and with one isotope of each element, but is held at 0.81 W/(m K).", "By the fitted force constants, the lowest optical mode at Γ is 73 cm⁻¹, moving the atoms mostly along c, with 78% of its kinetic energy on Sr and 22% on O (18% on O2); and the lowest mode of the waves that double the cell, at the zone-boundary point q = (0, 0, 1) ≡ (1, 0, 0), is 52 cm⁻¹, moving the atoms mostly along c, with 79% of its kinetic energy on Sr and 12% on Sc. A mode can be low because its atoms are heavy, so these shares needn't show which atom is held most loosely.", "At 600 K its phonons are strongly damped. Heat then also shifts their frequencies, which is left out, and can change the value by a third or more.", "A separate calculation of its harmonic spectrum, by frozen waves, found no imaginary mode at its own wavevectors."]}, "run_times": {"this_property": ["Drawing of randomly displaced supercells: 2 s on 4 vCPUs (Intel Xeon).", "r²SCAN single point, 20 runs: from 15 s (54 atoms, 3 k-points) to 27 s (72 atoms, 3 k-points) on 4 vCPUs (AMD EPYC), summing to 7.2 min.", "r²SCAN single point, 62 runs: from 9 s (72 atoms, 4 k-points) to 27 s (90 atoms, 6 k-points) on 16 vCPUs, summing to 15 min.", "r²SCAN DFPT permittivity and Born charges with their ground state (18 atoms, 32 k-points, further k-points of its own for the field's response): 20 s on 16 vCPUs (AMD EPYC).", "phono3py and FourPhonon, phonon Boltzmann transport with three-phonon scattering and randomly sampled four-phonon processes, after a fit of force constants to given forces (18 atoms, 378 three-phonon q-points): 4.0 min on 16 vCPUs (Intel Xeon).", "Together these used 5.7 vCPU-hours."]}}